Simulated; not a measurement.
{"formula": "Zr6AgAs2", "space_group": "P-62m", "property": "electric field gradients and quadrupole couplings", "method": {"name": "r²SCAN", "program": "dft", "known_error": "In our tests on 74 crystals, 83 quadrupole couplings of various elements lay typically 10% from the measured ones, and within 25% four times in five, though small ones can be far off."}, "notes": ["The gradients are for atoms at rest. Vzz is the tensor's principal value of largest size. A coupling is the size of eQVzz/h, for the isotope's tabulated quadrupole moment Q (Stone, IAEA, INDC(NDS)-0833, 2021). A site's number counts its element's sites in the structure's order."], "caution": "Some of these results are doubtful; see the notes after them.", "structure": {"cell": {"a": 7.535, "c": 3.752}, "sites": [["Zr", "3f", 0.414, 0, 0], ["Zr", "3g", 0.7369, 0, 0.5], ["Ag", "1a", 0, 0, 0], ["As", "2d", "1/3", "2/3", 0.5]], "relaxed_in": "r²SCAN", "starting_structure": "a guess, made by putting other elements into a known structure and scaling its cell"}, "values": {"sites": {"Zr1": {"Vzz_1e21_V_per_m2": -7.19, "asymmetry": 0.36, "isotope": "91Zr", "quadrupole_coupling_size_MHz": 30.6, "highest_NQR_line_MHz": 8.96}, "Zr2": {"Vzz_1e21_V_per_m2": -3.34, "asymmetry": 0.96, "isotope": "91Zr", "quadrupole_coupling_size_MHz": 14.2, "highest_NQR_line_MHz": 3.78}, "Ag": {"Vzz_1e21_V_per_m2": 6.3, "asymmetry": 0.0}, "As": {"Vzz_1e21_V_per_m2": 1.74, "asymmetry": 0.0, "Vzz_axis": "along c", "isotope": "75As", "quadrupole_coupling_size_MHz": 13.1, "highest_NQR_line_MHz": 6.54}}}, "ground_state": {"method": "r²SCAN", "program": "dft", "energy_above_hull_meV_per_atom": 109, "magnetic_order": "none"}, "notes_on_the_results": {"notes": ["By Löwdin's projections, As's p orbital along the axis of Vzz holds 1.28 electrons, and the two across it 1.30 each on average. These counts move charge from anions to cations, so they compare only between sites with like neighbours, and to about 0.03 electron. In our tests an imbalance of under 0.2 electron followed the gradient poorly.", "At Zr1, Zr2 and Ag, a coarser mesh of k-points may change the gradient by up to a quarter, or by 0.04 × 10²¹ V/m² where it is small.", "Where the asymmetry is near 1, Vzz's sign and axis say little."]}, "run_times": {"this_property": ["r²SCAN single point with electric field gradients (9 atoms, 2,662 k-points): 14 s on 16 vCPUs (AMD EPYC).", "r²SCAN single point with electric field gradients (9 atoms, 1,377 k-points): 41 s on 4 vCPUs (AMD EPYC).", "r²SCAN single point (9 atoms, 637 k-points): 24 s on 4 vCPUs (AMD EPYC).", "Together these used 8.1 vCPU-minutes."]}}